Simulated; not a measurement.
{"formula": "Ta3Mo5", "space_group": "Immm", "property": "surface energy and work function", "of": {"face": "(0 1 1)", "termination": "half a plane of Ta, with Mo at 0.57 Å, Mo at 1.09 Å, Ta at 1.65 Å, Mo at 2.20 Å and Ta at 2.74 Å beneath it as cut"}, "method": {"name": "r²SCAN on a slab", "program": "dft", "known_error": "In our r²SCAN tests, work functions were 0.2 eV too low on average and up to 0.7 (37 faces of 16 crystals), and five elements' mean surface energies within 21% of measurement; compounds' are untested."}, "notes": ["The surface stress is rough: in our test on one face of a metal, it went from 0.8 to 1.9 N/m with the mesh and the thickness.", "The cut leaves half of one plane on each side, and a face that ends in a whole plane can have very different values.", "The cut breaks 33.5 Ta–Mo (2.77 to 3.17 Å), 20.1 Mo–Mo (2.77 to 3.25 Å) and 6.7 Ta–Ta (3.20 Å) bonds per nm², for the two new faces together.", "The slab is bare and stoichiometric. A learned potential (PET-OMat) chose its cut and starting positions, from which r²SCAN relaxed it. A reconstruction may have been missed, and no other thickness was tried.", "The values leave out spin–orbit coupling."], "structure": {"cell": {"a": 3.198, "b": 4.524, "c": 18.127}, "sites": [["Ta", "2a", 0, 0, 0], ["Ta", "4j", 0.5, 0, 0.3753], ["Mo", "2c", 0.5, 0.5, 0], ["Mo", "4i", 0, 0, 0.2474], ["Mo", "4j", 0.5, 0, 0.1287]], "relaxed_in": "r²SCAN", "starting_structure": "a calculated one from the Alexandria database", "slab": {"atoms": 48, "thickness_A": 13.2, "surface_cell": {"a": 3.2, "b": 18.68, "gamma": 90.0}}}, "values": {"surface_energy_J_per_m2": 3.29, "work_function_eV": 4.21, "tensile_surface_stress_averaged_over_directions_N_per_m": 2.6, "outer_atoms_move_out_from_slab_middle_A": {"Ta": -0.21}}, "ground_state": {"method": "r²SCAN", "program": "dft", "energy_above_hull_meV_per_atom": 4, "magnetic_order": "none"}, "notes_on_the_results": {"notes": ["Another cut of this face gives 3.3 J/m², as the mean of its two sides.", "Another cut of this face gives 3.28 J/m², as the mean of its two sides."]}, "run_times": {"this_property": ["The learned potential PET-OMat, first guess at the structure, which DFT may not use (8 atoms): 8 s on 4 vCPUs (AMD EPYC).", "The learned potential PET-OMat, screening and relaxations of candidate slabs, 3 runs (at most 112 atoms): from 28 s (1 face) to 2.8 min (14 faces) on 16 vCPUs, summing to 3.8 min.", "r²SCAN relaxation in a fixed cell, 7 runs (cell with vacuum): from 25 s (16 atoms, 96 k-points, 5 steps) to 82 s (48 atoms, 24 k-points, 6 steps) on 16 vCPUs (AMD EPYC), summing to 6.4 min.", "r²SCAN single point, 12 runs: from 27 s (16 atoms, 204 k-points, cell with vacuum) to 99 s (8 atoms, 1,530 k-points) on 16 vCPUs, summing to 11 min.", "Together these used 5.7 vCPU-hours.", "These runs were for 7 cuts of its faces together."]}}